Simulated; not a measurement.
{"formula": "LiZnPO4·H2O", "space_group": "Pna2_1", "property": "Bader charges", "method": {"name": "r²SCAN, with Bader's analysis of the density", "program": "our DFT code", "known_error": "In our tests on over 100 crystals, our DFT code's and VASP's mean charges of an element differed by 0.01 e in the median, and by about 0.3 e at most, in perchlorates, where our DFT code's match a calculation with all the electrons."}, "notes": ["Sites are numbered by element in the order of the structure's list, and are given only where an element's atoms differ by 0.05 e or more.", "A Bader charge is not an oxidation state: in a salt it's usually smaller, and in an alloy it also counts how the atoms share the space.", "Our own script averages the atoms' charges, and gives any maximum of the density on a bond between two like atoms of a non-metal or metalloid to those atoms.", "The remaining notes are on the crystal's structure and ground state.", "The gap in r²SCAN is typically 20 to 30% too narrow, by our tests."], "values": {"mean_charges_e": {"Li": 0.9, "Zn": 1.39, "H": 0.62, "P": 3.88, "O": -1.48}, "charges_of_unlike_sites_e": {"O1": -1.25, "O2": -1.52, "O3": -1.55, "O4": -1.55, "O5": -1.55}, "mean_basin_volumes_Å3": {"Li": 3.0, "Zn": 10.8, "H": 2.3, "P": 2.8, "O": 17.1}}, "structure": {"cell": {"a": 10.789, "b": 7.946, "c": 4.978}, "sites": [["Li", "4a", 0.1906, 0.1881, 0], ["Zn", "4a", 0.1237, 0.3786, 0.4998], ["H", "4a", -0.0168, 1.0039, 0.6118], ["H", "4a", 0.025, 0.8228, 0.5804], ["P", "4a", 0.1636, 0.5942, 0.9964], ["O", "4a", 0.0221, 0.0904, 0.9874], ["O", "4a", 0.0436, 0.6866, 0.9199], ["O", "4a", 0.1613, 0.4142, 0.8773], ["O", "4a", 0.1788, 0.5794, 0.3039], ["O", "4a", 0.2263, 0.1917, 0.3777]], "relaxed_in": "r²SCAN", "starting_structure": "a calculated one from the Materials Project"}, "ground_state": {"method": "r²SCAN", "program": "our DFT code", "energy_above_hull_meV_per_atom": 11, "magnetic_order": "none"}, "notes_on_the_results": {"notes": ["The remaining notes are on the crystal's structure and ground state.", "Another structure of this formula, a measured one (COD 7028168) in space group Pca2_1, lies 5 meV per atom below the crystal."]}, "run_times": {"this_property": ["Our DFT code, r²SCAN single point with Bader charges (40 atoms, 96 k-points): 60 s on 16 vCPUs (AMD EPYC)."]}}